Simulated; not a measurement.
{"reaction": "Mg(OiPr)2 + H2O → Mg(OH)(OiPr) + iPrOH", "what": "Exchange of OiPr in diisopropoxomagnesium with H2O, in the gas", "ligands": {"OiPr": "isopropoxo", "OH": "hydroxo"}, "about": "Each species is calculated as one uncharged molecule in vacuum, in its lowest form found, whatever its form in a real solid, liquid or vapour. Molecules are chosen to fill series, and some have never been made.", "series": ["Exchange of OiPr in M(OiPr)2 with H2O, in the gas", "Exchange of X in MgX2 with H2O, in the gas"], "method": {"program": "The DFT code, in Gaussian basis sets, with all electrons and scalar relativity (X2C).", "structures": "Shapes, conformers and spins were searched with the learned potential OrbMol-v2. The lowest few of each spin were then relaxed in PBE0-D3(BJ), which also gave the harmonic vibrations. That used x2c-TZVPPall on C and H, and the energies' basis on other atoms.", "energies": "Single points on those structures, each with a search for lower electronic states, in x2c-TZVPPall (quadruple zeta from K on) with added diffuse functions, and with no counterpoise correction. Open shells are unrestricted, and so is a singlet where that lowers it. Each species has the spin that is lowest in ωB97M-V, which is the main method. ωB97M(2) is a double hybrid.", "CCSD(T)": "On restricted Hartree–Fock orbitals, in x2c-TZVPPall, plus MP2's change on going to x2c-QZVPPall with added diffuse functions. Hf to Hg instead have cc-pwCVTZ-PP and cc-pwCVQZ-PP, with core potentials. The valence is correlated, with any shells just under it, and the rest is frozen. It isn't extrapolated to a complete basis.", "thermal_terms": "An ideal gas at 1 bar, of rigid rotors with PBE0-D3(BJ)'s unscaled harmonic vibrations. The entropy of modes under about 100 cm⁻¹ is damped by Grimme's formula. Only one conformer counts, so entropies and free energies of floppy molecules are rough. All the methods share these terms, and the spin–orbit shift.", "charges_and_bond_orders": "Intrinsic charges and spin populations come from the DFT code's own form of intrinsic atomic orbitals, and bond orders are Wiberg–Mayer indices in similar orbitals.", "spin_orbit_coupling": "Only degenerate radicals' first-order lowering is counted, from their PBE0 orbitals, or for a free atom from the DFT code's built-in PBE atom."}, "check_against_measurements": "This reaction counts as unchecked, as the check had too few cases like it. On 30 measured exchange enthalpies (nearly all the mean, per ligand, of replacing all of a centre's halides, methyls or hydrides with HF or water), ωB97M-V is off by a mean of 5 kJ/mol (11%), and passes the marks that were set beforehand.", "check_of_the_search": "Of 139 random reactions that were searched again, with 2.5 times the effort and other random starts, 0 of 263 species and 2 of 32 saddles came out over 4 kJ/mol lower. The largest fall in a barrier was 41 kJ/mol (13%). The reaction enthalpies moved by a mean of 0.1 kJ/mol (0.04%). That leaves out 1 whose repeat hadn't ended.", "products_less_reactants": {"enthalpy_at_298_K_kJ_per_mol": {"ωB97M-V": 0.2, "PBE0-D3(BJ)": 2.3, "r²SCAN-D4": 1.4, "ωB97M(2)": 1.2, "CCSD(T)": 4.4}, "agreement": "The 5 values leave its sign open, as at least one is within 4 kJ/mol of zero. They span 4 kJ/mol.", "its_parts_kJ_per_mol": {"ωB97M-V electronic energy": 0.4, "spin–orbit shift": 0.0, "PBE0-D3(BJ) zero-point energy": 2.3, "heating to 298 K": -2.4}, "PBE0-D3(BJ)_entropy_at_298_K_J_per_mol_K": 34, "ωB97M-V_Gibbs_energy_at_1_bar_kJ_per_mol": {"298 K": -10, "500 K": -19, "700 K": -29}, "D3(BJ)_dispersion's_part_of_PBE0's_value_kJ_per_mol": 2.8}, "barrier": {"path": "One step, in the reactant's spin, in which one molecule of the co-reactant binds to the centre, and passes a hydrogen to the leaving ligand's donor atom. No other mechanism was searched, and one may be faster. Any complex of the two reactants isn't calculated here. Where a Lewis acid meets a base such as NH3 or H2O, the barrier from their complex can be higher by 100 kJ/mol or more.", "search": "It's the lowest found in 40 tries with the learned potential OrbMol-v2, refined in PBE0-D3(BJ). Only the potential's own saddle, which lies close by, was followed downhill to both sides.", "check_against_measurements": "This kind of step is unchecked, as the check had no such case. A check on 9 measured activation energies (of β-hydride elimination from alkyls of B, Al and Ga, and of the decay of SiH4, Si2H6 and GeH4) missed its marks, as only 5 gave a saddle in PBE0. With ωB97M-V added for such saddles, 9 of the same cases give one, and ωB97M-V is off by a mean of 10 kJ/mol (6.3%), and most on Si2H6, whose saddle lies under its products. Its changes between like molecules are 83% off, and too few are clear for a verdict.", "notes": ["The saddle lies below the separate reactants, which first bind to each other.", "In enthalpy the saddle lies below the separate products, so parting those takes more than this barrier."], "from_the_separate_reactants_to_the_saddle_without_tunnelling": {"enthalpy_at_298_K_kJ_per_mol": {"ωB97M-V": -80.6, "PBE0-D3(BJ)": -88.9, "r²SCAN-D4": -93.8, "ωB97M(2)": -79.5, "CCSD(T)": -79.7}, "agreement": "The 5 values agree on its sign. They span 14 kJ/mol, or 18% of ωB97M-V's.", "its_parts_kJ_per_mol": {"ωB97M-V electronic energy": -74.6, "spin–orbit shift": 0.0, "PBE0-D3(BJ) zero-point energy": -0.5, "heating to 298 K": -5.4}, "PBE0-D3(BJ)_entropy_at_298_K_J_per_mol_K": -152, "ωB97M-V_Gibbs_energy_at_1_bar_kJ_per_mol": {"298 K": -35, "500 K": -4, "700 K": 27}, "D3(BJ)_dispersion's_part_of_PBE0's_value_kJ_per_mol": -7.4}, "saddle_in_PBE0-D3(BJ)": {"imaginary_wavenumber_cm⁻¹": 808, "breaking": [{"bond": "O–H", "length_Å": 1.192, "order": 0.45}, {"bond": "Mg–O", "length_Å": 1.933, "order": 0.18}], "forming": [{"bond": "O–H", "length_Å": 1.238, "order": 0.41}, {"bond": "Mg–O", "length_Å": 1.964, "order": 0.17}], "moving_hydrogen's_intrinsic_charge_e": 0.36, "centre's_intrinsic_charge_e": 1.71, "atoms_Å": "Mg 0.000 0.000 0.000; C -2.875 2.275 0.546; C -3.052 0.893 -0.056; C -3.658 -0.082 0.934; O -1.823 0.384 -0.513; H -2.410 2.954 -0.171; H -3.834 2.700 0.847; H -2.237 2.222 1.434; H -3.727 0.973 -0.920; H -4.637 0.262 1.273; H -3.774 -1.066 0.479; H -3.010 -0.183 1.809; C 3.280 -1.502 1.448; C 1.864 -1.536 2.005; C 1.375 -2.969 2.164; O 1.005 -0.813 1.206; H 3.620 -0.470 1.342; H 3.303 -1.973 0.461; H 3.981 -2.032 2.098; H 1.892 -1.083 3.010; H 2.019 -3.542 2.835; H 0.360 -2.978 2.566; H 1.361 -3.467 1.190; O 0.056 1.137 -1.600; H -1.091 0.953 -1.333; H 0.314 1.033 -2.512"}}, "rates": {"method": "Transition-state theory for this one path, with no tunnelling or recrossing, for a free precursor molecule in 100 Pa of the co-reactant. It's capped where the step or its reverse would outrun the collisions of hard spheres 5 Å across. Where the two bind by over about 90 kJ/mol, most of the precursor can be held as their complex, and reacts more slowly than this. It's the forward rate alone, in the high-pressure limit, so a small molecule at a reactor's pressure can be far slower, and a surface far faster. The rates aren't checked against measurements, and an error of 10 kJ/mol changes one 8-fold at 300 °C. The methods share their entropies, whose error can be tenfold too, and isn't in the spread.", "200 °C": "In every method it's at the cap that the reactants' meeting sets, 10^7.0 per s, so the energies don't limit it.", "300 °C": "In every method it's at the cap that the reactants' meeting sets, 10^6.9 per s, so the energies don't limit it.", "400 °C": "In every method it's at the cap that the reactants' meeting sets, 10^6.9 per s, so the energies don't limit it."}, "species": [{"species": "Mg(OiPr)2", "name": "diisopropoxomagnesium", "formula": "C6H14MgO2", "spin": "singlet", "starts_relaxed": {"by the learned potential": 32, "by DFT, until clearly higher": 2}, "in_PBE0-D3(BJ)": {"bonds_to_the_centre": [{"ligand": "OiPr", "count": 2, "distances_Å": {"Mg–O": 1.76}, "bond_order": 0.31, "relaxed_force_constant_N_per_m": 341, "ligand's_intrinsic_charge_e": -0.88}], "angles_degrees": {"O–Mg–O": [179]}, "centre's_charge_e": {"intrinsic": 1.75, "Bader": 1.77}, "dipole_moment_D": 0.0, "highest_filled_level_eV": -7.07, "orbital_gap_eV": 6.02, "zero_point_energy_kJ_per_mol": 512.7, "entropy_at_298_K_J_per_mol_K": 476, "strongest_harmonic_infrared_bands_[cm⁻¹,km/mol]": [[143, 134], [1274, 848], [2951, 130], [3114, 149], [3123, 135]], "atoms_Å": "Mg 0.000 0.000 0.000; C -2.841 2.640 -0.262; C -2.645 1.335 -1.018; C -3.796 0.375 -0.763; O -1.439 0.751 -0.680; H -2.009 3.319 -0.456; H -3.768 3.137 -0.556; H -2.881 2.446 0.814; H -2.637 1.571 -2.095; H -4.752 0.806 -1.072; H -3.643 -0.554 -1.315; H -3.855 0.137 0.302; C 3.706 -1.176 0.024; C 2.595 -1.419 1.034; C 2.303 -2.903 1.182; O 1.451 -0.730 0.676; H 3.906 -0.107 -0.070; H 3.409 -1.557 -0.957; H 4.632 -1.675 0.320; H 2.944 -1.047 2.011; H 3.187 -3.454 1.513; H 1.506 -3.062 1.911; H 1.979 -3.318 0.223"}}, {"species": "H2O", "name": "water", "formula": "H2O", "smiles": "O", "spin": "singlet"}, {"species": "Mg(OH)(OiPr)", "name": "hydroxo(isopropoxo)magnesium", "formula": "C3H8MgO2", "spin": "singlet", "starts_relaxed": {"by the learned potential": 32, "by DFT, until clearly higher": 1}, "in_PBE0-D3(BJ)": {"bonds_to_the_centre": [{"ligand": "OH", "count": 1, "distances_Å": {"Mg–O": 1.774}, "bond_order": 0.33, "relaxed_force_constant_N_per_m": 205, "ligand's_intrinsic_charge_e": -0.87}, {"ligand": "OiPr", "count": 1, "distances_Å": {"Mg–O": 1.76}, "bond_order": 0.31, "relaxed_force_constant_N_per_m": 340, "ligand's_intrinsic_charge_e": -0.88}], "angles_degrees": {"O–Mg–O": [178]}, "centre's_charge_e": {"intrinsic": 1.75, "Bader": 1.76}, "dipole_moment_D": 0.77, "highest_filled_level_eV": -7.12, "orbital_gap_eV": 6.0, "zero_point_energy_kJ_per_mol": 287.7, "entropy_at_298_K_J_per_mol_K": 394, "strongest_harmonic_infrared_bands_[cm⁻¹,km/mol]": [[151, 96], [208, 125], [1273, 367], [3114, 73], [4068, 81]], "atoms_Å": "Mg 0.000 0.000 0.000; O 0.427 0.599 -1.614; H 1.099 0.822 -2.244; C -1.941 -2.218 2.537; C -1.041 -1.016 2.775; C -1.805 0.119 3.439; O -0.470 -0.591 1.590; H -1.379 -3.025 2.064; H -2.768 -1.941 1.876; H -2.361 -2.594 3.473; H -0.240 -1.328 3.464; H -2.221 -0.188 4.401; H -1.146 0.973 3.606; H -2.629 0.441 2.796"}}, {"species": "iPrOH", "name": "isopropanol", "formula": "C3H8O", "smiles": "CC(C)O", "spin": "singlet"}], "run_times": ["search over shapes, conformers and spins, with the learned potential OrbMol-v2, 4 runs (3 to 23 atoms): 13 to 78 s each on 4 vCPUs (AMD EPYC).", "PBE0-D3(BJ) relaxations and vibrations, in the DFT code (23 atoms): 197 s on 8 vCPUs (AMD EPYC).", "single points in four functionals, with PBE0's charges and bond orders, in the DFT code, 2 runs (23 to 26 atoms): 114 to 195 s each on 8 vCPUs (AMD EPYC).", "PBE0-D3(BJ) relaxations and vibrations, in the DFT code, 3 runs (3 to 14 atoms): 7 to 99 s each on 4 vCPUs (AMD EPYC).", "single points in four functionals, with PBE0's charges and bond orders, in the DFT code, 3 runs (3 to 14 atoms): 13 to 79 s each on 4 vCPUs (AMD EPYC).", "CCSD(T) in a triple-zeta basis, and MP2 in a quadruple-zeta one, in the DFT code (23 atoms): 570 s on 32 vCPUs (Intel Xeon).", "CCSD(T) in a triple-zeta basis, and MP2 in a quadruple-zeta one, in the DFT code (3 atoms): 3 s on 4 vCPUs (AMD EPYC).", "CCSD(T) in a triple-zeta basis, and MP2 in a quadruple-zeta one, in the DFT code (14 atoms): 63 s on 16 vCPUs (AMD EPYC).", "CCSD(T) in a triple-zeta basis, and MP2 in a quadruple-zeta one, in the DFT code (12 atoms): 17 s on 8 vCPUs (AMD EPYC).", "search for the saddle point, with the learned potential OrbMol-v2 (26 atoms): 588 s on 4 vCPUs (AMD EPYC).", "PBE0-D3(BJ) saddle search and vibrations, in the DFT code (26 atoms): 175 s on 8 vCPUs (AMD EPYC).", "CCSD(T) in a triple-zeta basis, and MP2 in a quadruple-zeta one, in the DFT code (26 atoms): 31 s on one H200."]}